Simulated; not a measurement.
{"formula": "YFe2B2", "space_group": "I4/mmm", "property": "Bader charges", "method": {"name": "r²SCAN, with Bader's analysis of the density", "program": "our DFT code", "known_error": "In our tests on over 100 crystals, our DFT code's and VASP's mean charges of an element differed by 0.01 e in the median, and by about 0.3 e at most, in perchlorates, where our DFT code's match a calculation with all the electrons."}, "notes": ["A Bader charge is not an oxidation state: in a salt it's usually smaller, and in an alloy it also counts how the atoms share the space.", "Our own script averages the atoms' charges, and gives any maximum of the density on a bond between two like atoms of a non-metal or metalloid to those atoms.", "Electrons between the atoms, as in an electride, count as an atom's unless the density has a maximum there.", "The remaining notes are on the crystal's structure and ground state.", "r²SCAN puts the magnetic metals Cr, Fe and Co too low in energy beside many of their compounds, so one that has been made can seem unstable, most of all where that element is among its competing phases.", "r²SCAN can give a metal moments that are too large, or that the real one lacks, and can choose the wrong order."], "caution": "The crystal's structure or ground state is in some doubt; see the notes after the results.", "structure": {"cell": {"a": 3.461, "c": 9.954}, "sites": [["Y", "2a", 0, 0, 0], ["Fe", "4d", 0, 0.5, 0.25], ["B", "4e", 0, 0, 0.3667]], "relaxed_in": "r²SCAN", "starting_structure": "a calculated one from the Materials Project"}, "values": {"mean_charges_e": {"Y": 1.75, "Fe": 0.14, "B": -1.01}, "mean_basin_volumes_Å3": {"Y": 13.5, "Fe": 11.0, "B": 12.0}}, "ground_state": {"method": "r²SCAN", "program": "our DFT code", "energy_above_hull_meV_per_atom": 48, "magnetic_order": "ferromagnetic", "kind_of_order_is_decided_in_this_method": false}, "notes_on_the_results": {"notes": ["The remaining notes are on the crystal's structure and ground state.", "Learned potentials relaxed some other structures of this formula and put them higher, and DFT didn't calculate them, so one may still be lower.", "The magnetic order is undecided, since the lowest states are too close to rank with confidence."]}, "run_times": {"this_property": ["Our DFT code, r²SCAN single point with Bader charges (5 atoms, 1,568 k-points, spin-polarised): 34 s on 4 vCPUs (AMD EPYC)."]}}